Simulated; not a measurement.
{"formula": "Y4Te3S4", "space_group": "C2/m", "property": "band gap under pressure", "method": {"name": "r²SCAN+rVV10, from cells of slightly less and more volume with the shape and atoms relaxed, at 0 K", "program": "dft", "known_error": "In our tests of r²SCAN on nine mostly stiff crystals without moments, the gap's dE/d ln V was on average 1.0 eV from the measured one and its dE/dP 7 meV per GPa, though a soft crystal's error per GPa can be many times that."}, "notes": ["The slopes leave out spin–orbit coupling, which can change them.", "The remaining notes are on the crystal's structure and ground state.", "The gap in r²SCAN+rVV10 is typically 20 to 30% too narrow, by our tests."], "values": {"gap_slope_with_pressure_meV_per_GPa": -39.8, "gap_slope_with_log_volume_eV": 2.25, "least_direct_gap_slope_with_log_volume_eV": 2.02, "hydrostatic_bulk_modulus_GPa": 56.5}, "structure": {"cell": {"a": 6.714, "b": 13.805, "c": 6.7, "beta": 103.14}, "sites": [["Y", "8j", 0.2397, 0.3392, 0.7442], ["Te", "2a", 0, 0, 0], ["Te", "4i", 0.3674, 0, 0.6345], ["S", "4g", 0, 0.2826, 0], ["S", "4h", 0, 0.2115, 0.5]], "relaxed_in": "r²SCAN+rVV10", "starting_structure": "a calculated one, made by putting other elements into a structure from the Materials Project or the Crystallography Open Database and relaxing it with the learned potential PET-OMat"}, "ground_state": {"method": "r²SCAN+rVV10", "program": "dft", "energy_above_hull_meV_per_atom": 0, "band_gap_eV": 1.66, "band_gap_with_spin_orbit_eV": 1.59, "magnetic_order": "none"}, "notes_on_the_results": {"notes": ["With 2% less and more volume (steps of 0.02 in ln V), and the shape and atoms relaxed, the pressure changes by +1.18 and −1.08 GPa, which is a bulk modulus of 56.5 GPa. Each 1% of volume changes a by 0.30%, b by 0.37% and c by 0.32%, and the angles too.", "The r²SCAN+rVV10 gap changes by −46 meV when squeezed and by +44 meV when stretched, so dE/d ln V is 2.25 eV and dE/dP is −39.8 meV per GPa.", "The least direct gap changes by −41 meV when squeezed and by +39 meV when stretched, so its dE/d ln V is 2.02 eV and its dE/dP is −35.7 meV per GPa."]}, "run_times": {"this_property": ["r²SCAN+rVV10 relaxation in a fixed cell, 7 runs (11 atoms, 135 k-points): from 11 s (3 steps) to 22 s (4 steps) on 16 vCPUs (AMD EPYC), summing to 2.0 min.", "r²SCAN+rVV10 single point with band energies, 3 runs (11 atoms, 36 k-points): from 7 s (bands at 45 k-points) to 9 s (bands at 46 k-points) on 16 vCPUs (AMD EPYC), summing to 25 s.", "Together these used 39 vCPU-minutes."]}}